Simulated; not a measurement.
{"formula": "C", "space_group": "Fd-3m", "property": "an insulator's optical gap, which is its quasiparticle gap less the exciton's binding", "method": {"name": "G₀W₀ with the Wannier–Mott model, starting from the crystal as relaxed in r²SCAN", "program": "dft", "as_run": ["Optical gap by G₀W₀, with the Wannier–Mott model in place of the Bethe–Salpeter equation, in the DFT code, from r²SCAN's states on its structure from r²SCAN. Spin–orbit coupling, phonons and the ions' screening are left out."], "by_quantity": ["optical gap: G₀W₀ and the Wannier–Mott model, for the lowest exciton, which may be dark or indirect; estimated for the indirect exciton, with the direct one at 7.53 eV, and with the binding by the Wannier–Mott model"], "in_general": "The lowest singlet exciton's binding energy is taken off G₀W₀'s gap from r²SCAN, which copper can make 1 eV too low. Spin–orbit coupling, phonons and the ions' screening are left out. The result missed 45 measured optical gaps above 3 eV by 0.4 eV on average, against HSE06's 0.8. It was 0.3 eV too high in d⁰ and f⁰ oxides under 5 eV, probably partly because our basis is incomplete, and averaged 0.3 too low above 5 eV. The DFT code calculates the quasiparticle levels and solves the equation. Our own scripts extrapolate both in k-points and basis, subtract the binding from the gap, and use the Wannier–Mott formula for an exciton that is too wide.", "caveats": ["No parameter was fitted to measurement, but r²SCAN is G₀W₀'s usual start here because it came nearest to measured gaps in tests, which may have included this crystal."]}, "notes": ["Optical gap by G₀W₀, with the Wannier–Mott model in place of the Bethe–Salpeter equation, in the DFT code, from r²SCAN's states on its structure from r²SCAN. Spin–orbit coupling, phonons and the ions' screening are left out."], "values": {"optical_gap_by_G₀W₀_and_the_Wannier–Mott_model_in_eV": "5.69 (estimated for the indirect exciton, with the direct one at 7.53 eV, and with the binding by the Wannier–Mott model)", "energy_of_the_lowest_direct_exciton_by_G₀W₀_and_the_Wannier–Mott_model_in_eV": 7.53, "excess_of_the_least_direct_gap_over_the_band_gap_by_G₀W₀_before_the_exciton_in_eV": 1.84, "binding_energy_of_the_exciton_that_the_optical_gap_counts_in_eV": "0.07 (by the Wannier–Mott model)", "band_gap_by_G₀W₀_before_the_exciton_in_eV": 5.76, "is_found_to_have_a_dark_or_weak_lowest_exciton_with_no_bright_line_within_0.4_eV_(counted_as_no_if_its_brightness_isn't_calculated)": false}, "structure": {"origin_choice": 2, "cell": {"a": 3.56}, "sites": [["C", "8a", 0.125, 0.125, 0.125]], "relaxed_in": "r²SCAN", "starting_structure": "a measured one from the Crystallography Open Database"}, "notes_on_the_results": {"notes": ["Band gap by G₀W₀: 5.76 eV, indirect, from Γ to a point near k = (0.75, 0, 0). The least direct gap is 7.60 eV, at Γ. Here k is in the reciprocal axes of the conventional cell.", "The bands' curvature at r²SCAN's least direct gap suggests an exciton with a radius of 18 Å, too wide for the equation's k-meshes, so the equation wasn't tried. The Wannier–Mott model stands in, with r²SCAN's masses and an electronic permittivity of 5.78 by perturbation theory. It gives a binding energy of 0.07 eV. The exciton's brightness isn't calculated.", "Optical gap: 5.69 eV, with a numerical error of about 0.07 eV. That is an estimate of the indirect exciton's energy. Only the direct exciton is calculated, which lies at 7.53 eV, and the indirect one is taken to be bound as strongly. Light makes an indirect exciton only with a phonon, so absorption begins weakly."], "on_the_method": {"caveats": ["The bands' curvature at r²SCAN's least direct gap suggests an exciton with a radius of 18 Å, too wide for the equation's k-meshes, so the equation wasn't tried. The Wannier–Mott model stands in, with r²SCAN's masses and an electronic permittivity of 5.78 by perturbation theory. It gives a binding energy of 0.07 eV.", "Optical gap: 5.69 eV, with a numerical error of about 0.07 eV. That is an estimate of the indirect exciton's energy."], "uncertainty_of_the_calculation": {"optical gap": "0.07 eV"}}}, "run_times": {"this_calculation": ["G₀W₀@r²SCAN quasiparticle energies with their ground state, 6 runs (2 atoms): from 1 s (3×3×3 k-mesh, 30 bands, 100 eV screening cutoff) to 11 s (3×3×3 k-mesh, 381 bands, 600 eV screening cutoff) on 4 vCPUs (Intel Xeon), summing to 37 s.", "r²SCAN single point with band energies, 2 runs (2 atoms): 1 s (9×9×9 k-mesh, bands at 12 k-points) and 1 s (15×15×15 k-mesh, bands at 53 k-points) on 4 vCPUs (Intel Xeon).", "r²SCAN DFPT permittivity and Born charges with their ground state (2 atoms, 10×10×10 k-mesh, 10×10×10 k-mesh for the field's response in a reduced basis, 14×14×14 k-mesh for the sum of the electric susceptibility): 3 s on 4 vCPUs (Intel Xeon).", "Together these used 2.8 vCPU-minutes."]}}